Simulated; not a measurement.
{"formula": "CuSbS2", "space_group": "Pnma", "property": "relaxed structure and ground state", "method": {"name": "SCAN", "program": "VASP 6.6.1", "in_general": "The crystal is relaxed with density functional theory in VASP, a plane-wave PAW code, using SCAN, a meta-GGA functional, with spin. DFT starts from a learned potential's guess (PET-MAD or PET-OMat) where that lies near the starting structure, and from the starting structure too where the guess goes far. A few collinear magnetic orders are tried wherever a moment survives, and the relaxation keeps the starting symmetry unless such an order lowers it. All this is at 0 K, for perfectly ordered crystals, without zero-point energy, spin–orbit coupling, a Hubbard U or long-range dispersion forces. VASP gives the energies, forces and stresses, and our own optimiser moves the atoms and the cell, with the stress corrected for the finite cutoff."}, "values": {"volume_Å3_per_atom": 20.86, "density_g_per_cm3": 4.96, "formation_energy_eV_per_atom": -0.282, "band_gap_eV": 0.91, "least_direct_gap_eV": 0.93, "magnetic_order": "none"}, "structure": {"cell": {"a": 6.081, "b": 3.793, "c": 14.472}, "sites": [["Cu", "4c", 0.2469, 0.25, 0.1735], ["Sb", "4c", 0.2697, 0.25, 0.9349], ["S", "4c", 0.1202, 0.25, 0.3218], ["S", "4c", 0.3755, 0.25, 0.6007]], "relaxed_in": "SCAN", "starting_structure": "a measured one from the Crystallography Open Database", "before_relaxation": {"space_group": "Pnma", "cell": {"a": 6.016, "b": 3.797, "c": 14.499}, "sites": [["Cu", "4c", 0.2463, 0.25, 0.1721], ["Sb", "4c", 0.2755, 0.25, 0.9364], ["S", "4c", 0.131, 0.25, 0.3213], ["S", "4c", 0.376, 0.25, 0.596]]}}, "measured": ["Measured at an unlisted temperature: a = 6.016 Å, b = 3.797 Å and c = 14.499 Å (Razmara et al., Mineralogical Magazine, 1997; COD 9009503). The relaxed volume is 0.8% larger. In the measured cell, the relaxed fractional coordinates put every atom within 0.07 Å of its measured place."], "notes_on_the_results": {"notes": ["Relaxed CuSbS₂: space group Pnma, 16 atoms in the primitive cell, 20.86 Å³ per atom, 4.96 g/cm³", "Neighbours: Cu has 4 S (1 at 2.27, 1 at 2.28 and 2 at 2.29 Å) [CuS₄ tetrahedron]. Sb has 5 S (1 at 2.45, 2 at 2.59 and 2 at 3.18 Å) [SbS₃ trigonal pyramid; 1 more S at 3.72 Å]. S1 has 2 Cu at 2.27 and 2.28 Å (111° apart) and 2 Sb at 2.59 Å. S2 has 2 Cu at 2.29 Å and 3 Sb (1 at 2.45 and 2 at 3.18 Å). The shortest Cu–Sb distance is 3.46 Å, Cu–Cu 3.76 Å and Sb–Sb 3.79 Å.", "The strongest bonds, judged by their lengths, form layers, and the shortest contact between those is Sb–S at 3.18 Å.", "Formation energy: −0.282 eV per atom, from fcc Cu (space group Fm-3m), rhombohedral Sb (space group R-3m) and orthorhombic S₈ (space group Fddd).", "Magnetism: no moments survive from a start with parallel spins.", "Band gap (SCAN): 0.91 eV, indirect, from Γ to a point near k = (0.19, 0, 0). At their nearest, the two edges' k-points lie 0.20 Å⁻¹ apart. The least direct gap is 0.93 eV, at a point near k = (0.14, 0, 0). Here k is in the reciprocal axes of the conventional cell."]}, "run_times": {"this_calculation": ["VASP, SCAN single point (16 atoms, 16 k-points, spin-polarised, light settings): 6.4 min on 4 vCPUs (AMD EPYC).", "VASP, SCAN single point (16 atoms, 96 k-points): 13 min on 16 vCPUs (AMD EPYC).", "The learned potential PET-OMat, finite-difference Hessian to precondition DFT's relaxation, 2 runs (16 atoms): 8 s each on 4 vCPUs (AMD EPYC).", "VASP, SCAN relaxation, 2 runs (16 atoms): 12 min (72 k-points, 3 steps) and 24 min (30 k-points, 9 steps) on 16 vCPUs.", "VASP, SCAN single point with band energies (16 atoms, 72 k-points, bands at 133 k-points): 26 min on 16 vCPUs (AMD EPYC).", "Together these used 21 vCPU-hours."]}}